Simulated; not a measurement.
{"formula": "LaEr3S6", "space_group": "P2_1/m", "property": "surface energy and band edges", "of": {"face": "(3 0 -1)", "termination": "2 S, with S at 0.11 Å beneath it as cut"}, "method": {"name": "r²SCAN on a slab, with HSE06 for the band edges that are marked so", "program": "our DFT code", "known_error": "In our tests on ten faces, ionisation energies were on average 0.4 eV off in HSE06 and 0.8 in r²SCAN, and up to 1.1 and 1.7 too low (MgO), and seven faces' affinities 0.3 and 0.4 eV off on average, and up to 0.9 and 1.2; the surface energy is untested."}, "notes": ["The band edges are the crystal's own, and leave out the face's states in the gap.", "The cut breaks 7.8 Er–S (2.69 to 2.90 Å) and 4.7 La–S (3.02 to 3.06 Å) bonds per nm², for the two new faces together.", "The band edges leave out the 4f levels of Er, which may really lie in the gap and set the ionisation energy or the affinity.", "The slab is bare and stoichiometric. A learned potential (PET-OMat) chose its cut and starting positions, from which r²SCAN relaxed it, with its middle held. A reconstruction may have been missed.", "The remaining notes are on the crystal's structure and ground state.", "Er is calculated as trivalent, with its 4f electrons held in the core, so their moment and levels are left out. Its PAW file is pslibrary's, regenerated with an added f projector that was set by agreement with VASP.", "The gap in r²SCAN is typically 20 to 30% too narrow, by our tests."], "caution": "Some of these results are doubtful; see the notes after them.", "values": {"surface_energy_J_per_m2": 0.67, "ionisation_energy_eV": 6.28, "electron_affinity_eV": 4.92, "ionisation_energy_hse06_eV": 6.64, "electron_affinity_hse06_eV": 4.83, "gap_at_face_eV": 0.67, "filled_surface_states_above_valence_top_eV": 0.49, "empty_surface_states_below_conduction_bottom_eV": 0.2, "tensile_surface_stress_averaged_over_directions_N_per_m": 1.1, "outer_atoms_move_out_from_slab_middle_A": {"S": {"least": -0.23, "greatest": -0.11}}}, "structure": {"cell": {"a": 11.032, "b": 3.982, "c": 11.298, "beta": 108.88}, "sites": [["La", "2e", 0.0515, 0.25, 0.196], ["Er", "2e", 0.1613, 0.25, 0.5883], ["Er", "2e", 0.4457, 0.25, 0.3336], ["Er", "2e", 0.6786, 0.25, 0.001], ["S", "2e", 0.1219, 0.25, 0.9634], ["S", "2e", 0.3925, 0.25, 0.556], ["S", "2e", 0.4781, 0.25, 0.1111], ["S", "2e", 0.7287, 0.25, 0.7697], ["S", "2e", 0.8011, 0.25, 0.2514], ["S", "2e", 0.9179, 0.25, 0.5909]], "relaxed_in": "r²SCAN", "starting_structure": "a calculated one from the Materials Project", "slab": {"atoms": 100, "thickness_A": 18.4, "surface_cell": {"a": 3.98, "b": 32.07, "gamma": 90.0}}}, "ground_state": {"method": "r²SCAN", "program": "our DFT code", "energy_above_hull_meV_per_atom": 0, "magnetic_order_without_4f_moments": "none"}, "notes_on_the_results": {"notes": ["The surface stress isn't converged with thickness: a thinner slab gives 1.4 N/m."]}, "run_times": {"this_property": ["The learned potential PET-OMat, first guess at the structure, which DFT may not use (20 atoms): 9 s on 4 vCPUs (AMD EPYC).", "The learned potential PET-OMat, screening and relaxations of candidate slabs, 3 runs (at most 128 atoms): from 45 s (1 face) to 5.5 min (13 faces) on 16 vCPUs (AMD EPYC), summing to 7.4 min.", "Our DFT code, r²SCAN relaxation in a fixed cell, 6 runs (cell with vacuum): from 14 s (20 atoms, 10 k-points, 5 steps) to 97 s (100 atoms, 5 k-points, 7 steps) on 16 vCPUs (AMD EPYC), summing to 4.2 min.", "Our DFT code, r²SCAN single point, 7 runs: from 9 s (20 atoms, 80 k-points) to 67 s (100 atoms, 8 k-points, cell with vacuum) on 16 vCPUs (AMD EPYC), summing to 2.9 min.", "Our DFT code, r²SCAN single point, 7 runs (20 atoms): from 14 s to 28 s (both of those: 8 k-points, cell with vacuum) on 4 vCPUs (AMD EPYC), summing to 2.5 min.", "Our DFT code, r²SCAN single point with band energies, 3 runs (cell with vacuum): from 35 s (40 atoms, 12 k-points, bands at 21 k-points) to 2.2 min (100 atoms, 8 k-points, bands at 15 k-points) on 16 vCPUs (AMD EPYC), summing to 3.6 min.", "Our DFT code, r²SCAN single point with band energies, 2 runs (20 atoms, bands at 1 k-point): 15 s (18 k-points) and 25 s (48 k-points) on 4 vCPUs (AMD EPYC).", "Our DFT code, HSE06 single point, 2 runs: 5.9 min (20 atoms, 48 k-points) and 48 min (60 atoms, 5 k-points, cell with vacuum) on 32 vCPUs (AMD EPYC).", "Our DFT code, HSE06 single point, 2 runs (20 atoms, 8 k-points, cell with vacuum): 5.5 to 6.4 min each on 16 vCPUs (AMD EPYC).", "Together these used 37 vCPU-hours.", "These runs were for 3 cuts of its faces together."]}}